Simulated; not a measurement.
{"formula": "AuS2Br2", "space_group": "P-1", "property": "Bader charges", "method": {"name": "r²SCAN+rVV10, with Bader's analysis of the density", "program": "our DFT code", "known_error": "In our tests on over 100 crystals, our DFT code's and VASP's mean charges of an element differed by 0.01 e in the median, and by about 0.3 e at most, in perchlorates, where our DFT code's match a calculation with all the electrons."}, "notes": ["Sites are numbered by element in the order of the structure's list, and are given only where an element's atoms differ by 0.05 e or more.", "A Bader charge is not an oxidation state: in a salt it's usually smaller, and in an alloy it also counts how the atoms share the space.", "Our own script averages the atoms' charges, and gives any maximum of the density on a bond between two like atoms of a non-metal or metalloid to those atoms.", "The values leave out spin–orbit coupling."], "caution": "The crystal's structure or ground state is in some doubt; see the notes after the results.", "structure": {"cell": {"a": 6.368, "b": 6.536, "c": 7.867, "alpha": 95.36, "beta": 112.49, "gamma": 109.98}, "sites": [["Au", "2i", 0.1929, 0.3354, 0.0155], ["S", "2i", 0.0717, 0.094, 0.4145], ["S", "2i", 0.2076, 0.0304, 0.8425], ["Br", "2i", 0.1975, 0.6704, 0.2279], ["Br", "2i", 0.4272, 0.6471, 0.7294]], "relaxed_in": "r²SCAN+rVV10", "starting_structure": "a calculated one from the Alexandria database"}, "values": {"mean_charges_e": {"Au": 0.46, "S": 0.02, "Br": -0.25}, "charges_of_unlike_sites_e": {"S1": 0.06, "S2": -0.02, "Br1": -0.2, "Br2": -0.3}, "mean_basin_volumes_Å3": {"Au": 21.5, "S": 24.4, "Br": 33.6}}, "ground_state": {"method": "r²SCAN+rVV10", "program": "our DFT code", "energy_above_hull_meV_per_atom": 1, "magnetic_order": "none"}, "notes_on_the_results": {"notes": ["The remaining notes are on the crystal's structure and ground state.", "In our tests on compounds of Rh, Ir, Pd, Pt or Au with oxygen or a halogen, so narrow a gap in r²SCAN+rVV10 was typically 45 to 65% narrower than HSE06's, which may itself be too wide."]}, "run_times": {"this_property": ["Our DFT code, r²SCAN+rVV10 single point with Bader charges (10 atoms, 175 k-points): 19 s on 16 vCPUs (Intel Xeon)."]}}